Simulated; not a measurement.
{"material": "amorphous Sn₇₃Ge₁₅Zn₁₂ oxide", "family": "amorphous oxide semiconductors", "design": {"base": "Sn", "second": "Zn", "second_percent": 12, "third": "Ge", "third_percent": 15, "fourth": null, "fourth_percent": 0}, "nominal_atomic_percent": {"Ge": 5.21, "O": 65.28, "Sn": 25.35, "Zn": 4.17}, "method": "One cell of this glass, which learned potentials quenched from the melt and DFT then relaxed. One cell's values scatter about the glass's. Springs kept the hot anions from pairing. So fast a quench leaves more disorder than a real glass has, and the composition may really crystallise or unmix. VASP then calculated the cells in r²SCAN+rVV10 at one k-point, without spin. A cell counts as relaxed if no force is over 0.15 eV/Å. A learned potential proposes how the ions follow a strain or a field, and directions in which it slides are pinned. That can leave one cell's modulus a fifth too high. The moduli are Voigt's averages, an upper bound. Neighbours are counted within 1.32 times the cation's usual distance to its three nearest anions, and their means are over the cations. The mean bond length averages each kind of bond's median. The formation energy is from the elements' crystals and molecules, whose runs had their own cutoff and k-meshes, with no correction. The electrons' responses are plain r²SCAN's. The spectrum is of independent electrons on a finer mesh, with the empty bands raised by HSE06's shift. Tauc's line is fitted where α is 30,000 to 200,000 per cm, and no gap is given where it ends well below the cells' lowest transitions. The index is at 633 nm, from ε∞ in a finite field, with that spectrum's dispersion.", "check_against_measurements": {"summary": "Against measurements on dense films and bulk glasses of oxides and oxynitrides, this method's mean error, and its root-mean-square error in a change, were: density 1% low and 5% (45 cases); Young's modulus 18% low and 21% (29 cases); index 1% high and 3% (34 cases); dielectric constant κ 3% low and 37% (76 cases); Tauc gap 13% low and 23% (31 cases, and 1 with no value). Over amorphous materials of all sorts, they were 1% high and 2% for 50 bond lengths, and 1% high and 13% for 53 coordination numbers. No formation energy or thermal conductivity was compared.", "properties": {"density": {"bar": "met", "least_change_taken_as_resolved": "12%"}, "Young's modulus": {"bar": "missed, with an error in a change of 21% (23% among films), against a bar of 11% and 64% for predicting no change", "least_change_taken_as_resolved": "26%"}, "refractive index": {"bar": "missed, with an error in a change of 4.1% among films, against a bar of 3.5% and 19% for predicting no change", "least_change_taken_as_resolved": "7%"}, "dielectric constant κ": {"bar": "missed, with an error in a change of 37% (45% among films), against a bar of 15% and 90% for predicting no change", "least_change_taken_as_resolved": "57%"}, "mean bond length": {"bar": "missed, with an error in a change of 2.7% among films, against a bar of 2% and 22% for predicting no change", "least_change_taken_as_resolved": "4%"}, "mean coordination number": {"bar": "missed, with an error in a change of 13% (15% among films), against a bar of 10% and 69% for predicting no change", "least_change_taken_as_resolved": "17%"}}}, "atoms_in_the_cell": {"Ge": 5, "O": 64, "Sn": 25, "Zn": 4}, "density_g_per_cm3": 6.398, "youngs_modulus_gpa": 112.739, "mean_coordination": 5.618, "mean_bond_length_angstrom": 2.03, "formation_energy_ev_per_atom": -1.722, "bulk_modulus_gpa": 124.817, "shear_modulus_gpa": 41.772, "failures": [], "structure_from_the_learned_potential": {"cubic_cell_side_angstrom": 10.634, "positions_angstrom": {"Ge": [[6.456, 5.751, 6.467], [8.19, 3.475, 8.022], [6.423, 7.911, 8.55], [10.07, 3.707, 4.629], [3.807, 10.317, 3.123]], "O": [[8.516, 1.684, 8.143], [1.681, 3.461, 6.674], [1.42, 3.669, 0.945], [0.076, 7.031, 7.336], [0.356, 5.761, 1.823], [5.364, 4.449, 5.7], [8.459, 7.065, 1.808], [2.611, 7.805, 9.013], [6.284, 3.355, 0.878], [8.693, 4.359, 0.55], [9.359, 10.393, 10.34], [7.037, 0.882, 5.281], [2.937, 6.586, 1.952], [8.945, 4.414, 3.505], [7.681, 4.377, 6.582], [3.194, 8.092, 5.702], [7.749, 9.601, 1.463], [5.372, 0.135, 2.1], [2.613, 10.471, 10.525], [4.028, 4.184, 8.047], [10.145, 6.982, 10.143], [3.911, 2.41, 0.022], [1.017, 3.51, 3.8], [6.163, 2.461, 3.377], [2.984, 5.523, 4.295], [3.897, 4.096, 2.29], [2.266, 9.493, 2.924], [1.455, 5.172, 9.322], [0.641, 1.176, 1.724], [2.881, 10.053, 7.278], [2.458, 6.002, 7.054], [9.647, 4.307, 8.627], [10.51, 8.8, 1.386], [7.654, 7.09, 7.155], [9.482, 2.134, 5.013], [7.658, 9.198, 8.932], [0.301, 9.032, 5.748], [4.474, 8.504, 3.469], [5.832, 7.54, 1.671], [6.76, 3.736, 9.013], [3.342, 1.563, 8.331], [5.692, 0.657, 9.279], [3.66, 2.532, 5.399], [0.869, 7.017, 4.105], [5.983, 6.883, 5.112], [9.311, 10.265, 3.639], [6.83, 9.084, 4.185], [3.226, 1.362, 2.485], [7.228, 6.949, 9.892], [5.779, 9.296, 7.193], [0.553, 2.057, 9.609], [10.192, 4.964, 5.792], [0.517, 9.363, 8.629], [8.744, 9.963, 6.64], [5.365, 6.548, 7.799], [8.263, 1.552, 2.145], [6.485, 5.291, 2.736], [1.511, 0.716, 4.911], [0.369, 1.072, 7.074], [8.822, 7.287, 4.396], [4.738, 5.497, 10.369], [5.975, 1.976, 7.218], [4.485, 0.114, 4.74], [5.105, 8.683, 9.694]], "Sn": [[3.449, 5.939, 8.905], [7.76, 3.593, 2.208], [7.043, 7.223, 3.296], [5.658, 2.359, 5.313], [4.994, 2.632, 8.91], [0.591, 5.032, 7.465], [3.894, 10.218, 9.024], [4.796, 5.831, 1.678], [4.834, 2.369, 1.806], [1.967, 1.755, 0.279], [1.98, 4.803, 2.591], [9.268, 7.936, 6.259], [3.328, 4.494, 5.98], [8.639, 8.252, 0.035], [2.323, 1.438, 6.614], [5.101, 8.855, 5.369], [1.696, 8.373, 7.165], [9.67, 0.068, 1.656], [10.289, 0.528, 8.797], [10.187, 0.286, 5.382], [2.673, 7.647, 3.767], [10.537, 4.941, 0.01], [7.23, 0.231, 3.361], [7.092, 0.237, 7.601], [10.156, 7.33, 2.78]], "Zn": [[1.023, 8.33, 10.219], [6.977, 5.104, 10.339], [5.861, 9.284, 0.792], [1.504, 1.699, 3.34]]}}, "structure_relaxed_by_dft": {"cubic_cell_side_angstrom": 10.621, "positions_angstrom": {"Ge": [[6.441, 5.738, 6.453], [8.181, 3.467, 8.004], [6.414, 7.893, 8.538], [10.055, 3.717, 4.626], [3.797, 10.313, 3.116]], "O": [[8.496, 1.675, 8.141], [1.669, 3.457, 6.667], [1.428, 3.667, 0.94], [0.068, 7.024, 7.344], [0.352, 5.751, 1.836], [5.357, 4.432, 5.692], [8.449, 7.056, 1.797], [2.625, 7.808, 9.001], [6.288, 3.328, 0.857], [8.699, 4.34, 0.546], [9.353, 10.37, 10.333], [7.042, 0.888, 5.275], [2.927, 6.587, 1.931], [8.931, 4.421, 3.496], [7.676, 4.363, 6.555], [3.192, 8.083, 5.694], [7.744, 9.589, 1.472], [5.369, 0.152, 2.091], [2.594, 10.43, 10.514], [4.021, 4.176, 8.035], [10.157, 6.984, 10.138], [3.905, 2.395, 0.028], [1.024, 3.522, 3.806], [6.151, 2.48, 3.377], [2.992, 5.524, 4.279], [3.899, 4.092, 2.281], [2.251, 9.486, 2.921], [1.467, 5.168, 9.314], [0.63, 1.178, 1.73], [2.879, 10.043, 7.259], [2.454, 6.002, 7.038], [9.64, 4.292, 8.614], [10.522, 8.795, 1.403], [7.634, 7.078, 7.143], [9.474, 2.133, 4.999], [7.65, 9.191, 8.924], [0.301, 9.018, 5.737], [4.465, 8.5, 3.458], [5.822, 7.545, 1.659], [6.744, 3.737, 8.984], [3.321, 1.564, 8.336], [5.677, 0.645, 9.287], [3.649, 2.523, 5.39], [0.866, 7.004, 4.113], [5.968, 6.869, 5.095], [9.301, 10.245, 3.641], [6.823, 9.072, 4.185], [3.21, 1.367, 2.475], [7.23, 6.933, 9.876], [5.769, 9.28, 7.185], [0.559, 2.042, 9.604], [10.177, 4.98, 5.786], [0.525, 9.356, 8.621], [8.725, 9.947, 6.636], [5.347, 6.536, 7.784], [8.258, 1.554, 2.153], [6.483, 5.286, 2.714], [1.516, 0.702, 4.91], [0.355, 1.086, 7.065], [8.805, 7.271, 4.392], [4.733, 5.478, 10.354], [5.942, 1.945, 7.214], [4.493, 0.125, 4.734], [5.095, 8.659, 9.681]], "Sn": [[3.449, 5.933, 8.889], [7.752, 3.587, 2.2], [7.032, 7.218, 3.283], [5.644, 2.343, 5.308], [4.982, 2.626, 8.908], [0.589, 5.029, 7.458], [3.881, 10.189, 9.01], [4.79, 5.835, 1.67], [4.834, 2.364, 1.806], [1.968, 1.744, 0.294], [1.987, 4.799, 2.581], [9.255, 7.92, 6.252], [3.319, 4.487, 5.965], [8.642, 8.239, 0.027], [2.313, 1.439, 6.611], [5.094, 8.839, 5.358], [1.692, 8.359, 7.159], [9.654, 0.067, 1.66], [10.269, 0.526, 8.785], [10.173, 0.283, 5.376], [2.667, 7.639, 3.759], [10.535, 4.951, 0.013], [7.228, 0.226, 3.364], [7.077, 0.223, 7.607], [10.141, 7.321, 2.781]], "Zn": [[1.062, 8.378, 10.243], [6.975, 5.092, 10.327], [5.861, 9.294, 0.772], [1.497, 1.706, 3.35]]}}, "run_times": ["melt and quench on the learned potential PET-MAD-S 1.6 (with VASP's single points, to correct its pressure), 6 runs (98 to 101 atoms): 2,579 to 4,768 s each on 16 vCPUs (AMD EPYC, Intel Xeon).", "r²SCAN+rVV10 relaxation in VASP, 6 runs (98 to 101 atoms): 876 to 3,007 s each on 16 vCPUs (AMD EPYC, Intel Xeon).", "r²SCAN response to a field in VASP, 4 runs (98 to 101 atoms): 3,082 to 3,966 s each on 16 vCPUs (AMD EPYC, Intel Xeon).", "r²SCAN+rVV10 force constants in VASP, 4 runs (98 to 101 atoms): 1,633 to 2,090 s each on 16 vCPUs (AMD EPYC, Intel Xeon).", "r²SCAN+rVV10 elastic constants in VASP, with no result: 2,925 s on 16 vCPUs (AMD EPYC).", "HSE06 levels in VASP, 4 runs (98 to 101 atoms): 321 to 470 s each on 16 vCPUs (AMD EPYC, Intel Xeon).", "r²SCAN optical spectrum in VASP, 4 runs (98 to 101 atoms): 1,557 to 2,076 s each on 16 vCPUs (AMD EPYC, Intel Xeon).", "r²SCAN+rVV10 elastic constants in VASP, 5 runs (98 to 101 atoms): 2,249 to 3,685 s each on 16 vCPUs (AMD EPYC, Intel Xeon)."]}